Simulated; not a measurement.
{"material": "amorphous C₆₁H₃₉ at 1.680 g/cm³", "family": "covalent amorphous films", "design": {"base": "C", "second": "H", "second_percent": 39, "third": null, "third_percent": 0, "fourth": null, "fourth_percent": 0, "packing": 66}, "nominal_atomic_percent": {"C": 61.0, "H": 39.0}, "method": "One cell of this glass, which learned potentials quenched from the melt and DFT then relaxed. One cell's values scatter about the glass's. Springs hindered gas molecules from forming while it was hot, and where there is Si they also hinder any O from bonding to C or H. The density is an input. So fast a quench leaves far more dangling bonds than a real film has, and the composition may really crystallise or unmix. VASP then calculated the cells in r²SCAN+rVV10 at one k-point, without spin. A cell counts as relaxed if no force is over 0.15 eV/Å. A learned potential proposes how the ions follow a strain or a field, and directions in which it slides are pinned. That can leave one cell's modulus a fifth too high. The moduli are Voigt's averages, an upper bound. Neighbours are counted within 0.4 Å of the sum of their covalent radii but not across four-membered rings, and their means are over the atoms other than hydrogen. The mean bond length averages each kind of bond's median, and leaves out bonds to hydrogen. The formation energy is from the elements' crystals and molecules, whose runs had their own cutoff and k-meshes, with no correction. The electrons' responses are plain r²SCAN's. The spectrum is of independent electrons on a finer mesh, with the empty bands raised by HSE06's shift. The index is at 633 nm, from ε∞ in a finite field, with that spectrum's dispersion. A defect's absorption can pull a cell's index below √ε∞.", "check_against_measurements": {"summary": "Against measurements on deposited films, at their measured densities, this method's mean error, and its root-mean-square error in a change, were: Young's modulus 15% high and 31% (9 cases, and 4 with no value); index 31% high and 76% (10 cases, and 7 with no value); dielectric constant κ 4% low and 23% (13 cases, and 1 with no value). Over amorphous materials of all sorts, they were 1% high and 2% for 50 bond lengths, and 1% high and 13% for 53 coordination numbers. The index did no better than predicting no change. No formation energy or thermal conductivity was compared.", "properties": {"Young's modulus": {"bar": "missed, with an error in a change of 31%, against a bar of 22% and 143% for predicting no change", "least_change_taken_as_resolved": "37%"}, "dielectric constant κ": {"bar": "missed, with an error in a change of 23%, against a bar of 15% and 40% for predicting no change", "least_change_taken_as_resolved": "27%"}, "mean bond length": {"bar": "missed, with an error in a change of 2.7% among films, against a bar of 2% and 22% for predicting no change", "least_change_taken_as_resolved": "4%"}, "mean coordination number": {"bar": "missed, with an error in a change of 13% (15% among films), against a bar of 10% and 69% for predicting no change", "least_change_taken_as_resolved": "17%"}}, "failed": {"refractive index": "an error in a change of 76%, against a bar of 3.5% and 18% for predicting no change"}}, "atoms_in_the_cell": {"C": 85, "H": 54}, "density_g_per_cm3": 1.68, "youngs_modulus_gpa": 78.195, "mean_coordination": 3.176, "mean_bond_length_angstrom": 1.428, "formation_energy_ev_per_atom": 0.173, "pressure_gpa": 5.015, "bulk_modulus_gpa": 66.533, "shear_modulus_gpa": 29.98, "hse06_gap_between_levels_at_gamma_ev": 0.216, "failures": ["It gave no response to a field. Its gap in r²SCAN is under 0.25 eV, which is too narrow for a finite field."], "structure_from_the_learned_potential": {"cubic_cell_side_angstrom": 10.205, "positions_angstrom": {"C": [[5.441, 7.736, 8.923], [1.56, 1.176, 8.475], [3.398, 2.722, 2.649], [3.163, 9.052, 5.006], [9.808, 8.065, 4.368], [2.269, 0.154, 7.935], [1.241, 3.603, 8.656], [0.325, 5.661, 4.776], [4.788, 4.58, 5.39], [9.082, 5.189, 0.258], [7.375, 9.128, 8.446], [7.145, 9.6, 1.009], [4.91, 1.431, 7.106], [1.841, 4.588, 3.191], [0.437, 6.91, 4.085], [1.883, 2.535, 8.185], [10.142, 3.447, 1.53], [9.629, 10.194, 8.568], [3.369, 10.043, 0.292], [2.395, 8.888, 9.988], [3.648, 1.573, 1.936], [6.174, 8.826, 9.22], [1.169, 2.702, 1.806], [6.705, 5.034, 9.682], [8.372, 9.801, 0.376], [7.065, 2.043, 8.878], [7.419, 8.686, 7.156], [4.741, 9.852, 1.01], [8.329, 6.424, 8.557], [8.955, 1.399, 2.057], [4.889, 5.75, 7.562], [2.143, 9.062, 8.514], [9.35, 6.09, 9.434], [4.603, 8.871, 2.181], [9.57, 9.218, 3.505], [1.599, 8.132, 7.663], [8.951, 2.726, 1.415], [1.146, 5.635, 1.085], [10.196, 4.749, 1.015], [1.248, 4.585, 4.434], [5.992, 9.43, 0.302], [0.449, 6.629, 9.254], [0.406, 0.707, 9.284], [2.611, 7.385, 0.076], [6.62, 3.0, 7.832], [4.994, 1.161, 1.545], [1.716, 5.733, 2.422], [4.818, 3.412, 0.236], [3.937, 10.091, 4.724], [9.242, 2.803, 6.733], [8.495, 9.713, 9.181], [8.911, 0.141, 4.138], [9.98, 3.727, 5.878], [6.09, 2.791, 4.533], [7.026, 6.047, 8.733], [2.699, 0.915, 1.178], [5.556, 3.378, 5.622], [9.13, 8.03, 5.555], [8.78, 1.341, 3.387], [4.411, 5.625, 6.179], [1.557, 2.089, 5.096], [4.555, 4.868, 8.535], [0.809, 7.058, 7.987], [1.347, 6.596, 0.124], [1.412, 1.458, 1.172], [9.822, 9.269, 2.153], [5.386, 4.497, 9.651], [9.598, 5.072, 5.625], [5.493, 2.302, 0.627], [8.324, 9.038, 6.07], [8.302, 0.035, 5.377], [6.54, 7.531, 6.747], [5.945, 6.755, 7.913], [2.173, 3.319, 2.543], [7.84, 3.225, 0.741], [6.895, 2.217, 0.204], [1.314, 6.945, 3.012], [6.984, 6.233, 2.921], [3.744, 6.695, 5.457], [3.655, 7.97, 5.841], [5.719, 2.659, 6.915], [0.907, 3.415, 5.17], [0.353, 0.798, 0.43], [9.433, 0.205, 1.249], [7.826, 4.521, 0.237]], "H": [[5.71, 1.111, 2.371], [9.244, 7.143, 6.135], [7.188, 3.901, 7.679], [3.603, 0.695, 4.098], [9.751, 10.084, 7.504], [6.242, 5.682, 2.343], [6.502, 6.716, 3.769], [1.542, 8.425, 6.628], [6.607, 1.088, 8.657], [3.169, 7.203, 0.987], [7.752, 5.548, 3.276], [8.134, 1.9, 8.739], [6.087, 3.265, 3.558], [1.243, 1.451, 5.915], [4.709, 7.41, 9.63], [1.535, 4.606, 8.39], [8.51, 2.252, 3.905], [8.669, 5.466, 6.001], [9.134, 3.216, 7.731], [2.639, 2.199, 5.14], [4.072, 1.429, 6.427], [4.053, 8.264, 6.806], [2.17, 8.979, 4.572], [3.604, 8.887, 2.597], [7.275, 1.292, 0.593], [0.384, 3.478, 9.295], [3.634, 0.387, 9.591], [7.44, 6.99, 2.284], [1.456, 9.108, 0.305], [4.541, 4.722, 4.341], [9.738, 1.845, 6.818], [7.735, 0.863, 5.773], [4.541, 1.386, 8.129], [4.19, 3.196, 3.198], [1.329, 1.559, 4.17], [4.967, 10.108, 5.049], [5.764, 7.879, 6.075], [1.427, 7.863, 2.462], [5.307, 9.08, 2.981], [10.118, 8.375, 1.628], [3.407, 6.44, 4.457], [4.821, 7.861, 1.839], [2.729, 2.673, 7.523], [6.562, 1.826, 4.6], [3.746, 3.489, 0.371], [7.126, 6.853, 6.12], [3.169, 6.934, 9.463], [8.595, 7.112, 7.788], [2.829, 0.271, 7.021], [5.474, 0.509, 6.936], [0.323, 6.557, 7.169], [8.24, 2.638, 6.351], [3.706, 4.228, 8.367], [7.109, 9.835, 2.065]]}}, "structure_relaxed_by_dft": {"cubic_cell_side_angstrom": 10.205, "positions_angstrom": {"C": [[5.429, 7.744, 8.911], [1.559, 1.22, 8.453], [3.419, 2.738, 2.653], [3.179, 9.07, 5.03], [9.785, 8.044, 4.337], [2.227, 0.171, 7.897], [1.256, 3.656, 8.629], [0.295, 5.639, 4.746], [4.76, 4.568, 5.405], [9.072, 5.228, 0.291], [7.415, 9.089, 8.461], [7.161, 9.595, 1.019], [4.873, 1.44, 7.15], [1.864, 4.612, 3.196], [0.422, 6.899, 4.061], [1.864, 2.578, 8.132], [10.141, 3.484, 1.573], [9.668, 10.174, 8.574], [3.368, 10.064, 0.271], [2.37, 8.913, 9.974], [3.659, 1.583, 1.94], [6.196, 8.805, 9.227], [1.181, 2.732, 1.822], [6.695, 5.045, 9.691], [8.39, 9.806, 0.389], [7.087, 2.031, 8.896], [7.436, 8.649, 7.164], [4.742, 9.854, 1.002], [8.335, 6.371, 8.508], [8.963, 1.428, 2.083], [4.852, 5.747, 7.57], [2.076, 9.089, 8.499], [9.351, 6.09, 9.421], [4.586, 8.871, 2.173], [9.546, 9.205, 3.495], [1.592, 8.11, 7.637], [8.951, 2.77, 1.47], [1.156, 5.659, 1.086], [10.188, 4.787, 1.043], [1.242, 4.579, 4.424], [6.006, 9.434, 0.301], [0.45, 6.602, 9.224], [0.419, 0.743, 9.284], [2.602, 7.402, 0.036], [6.635, 2.981, 7.843], [5.007, 1.162, 1.556], [1.783, 5.755, 2.409], [4.832, 3.41, 0.245], [3.984, 10.088, 4.739], [9.25, 2.776, 6.731], [8.529, 9.68, 9.187], [8.896, 0.124, 4.148], [9.97, 3.696, 5.851], [6.116, 2.792, 4.57], [7.024, 6.028, 8.709], [2.71, 0.944, 1.163], [5.544, 3.375, 5.646], [9.081, 7.982, 5.517], [8.785, 1.346, 3.411], [4.375, 5.622, 6.181], [1.568, 2.067, 5.081], [4.528, 4.867, 8.545], [0.844, 7.007, 7.937], [1.349, 6.596, 0.101], [1.424, 1.504, 1.16], [9.828, 9.29, 2.142], [5.379, 4.51, 9.666], [9.562, 5.03, 5.594], [5.518, 2.308, 0.65], [8.323, 9.001, 6.068], [8.319, 0.022, 5.402], [6.536, 7.514, 6.748], [5.937, 6.743, 7.909], [2.194, 3.343, 2.551], [7.839, 3.252, 0.772], [6.925, 2.226, 0.213], [1.313, 6.954, 2.999], [6.944, 6.261, 2.986], [3.715, 6.692, 5.462], [3.644, 7.969, 5.864], [5.708, 2.658, 6.944], [0.917, 3.399, 5.154], [0.367, 0.838, 0.425], [9.448, 0.249, 1.253], [7.82, 4.543, 0.257]], "H": [[5.719, 1.091, 2.388], [9.189, 7.081, 6.077], [7.207, 3.885, 7.688], [3.682, 0.683, 4.081], [9.788, 10.078, 7.505], [6.185, 5.702, 2.434], [6.474, 6.779, 3.824], [1.565, 8.394, 6.592], [6.619, 1.069, 8.688], [3.184, 7.213, 0.937], [7.708, 5.574, 3.36], [8.159, 1.885, 8.745], [6.098, 3.249, 3.584], [1.214, 1.416, 5.879], [4.658, 7.434, 9.587], [1.556, 4.648, 8.324], [8.548, 2.255, 3.956], [8.63, 5.414, 5.98], [9.16, 3.208, 7.729], [2.655, 2.152, 5.165], [4.053, 1.434, 6.441], [4.03, 8.246, 6.843], [2.184, 9.021, 4.587], [3.58, 8.895, 2.583], [7.307, 1.31, 0.615], [0.429, 3.56, 9.318], [3.634, 0.4, 9.562], [7.409, 6.989, 2.317], [1.438, 9.154, 0.305], [4.497, 4.693, 4.355], [9.76, 1.822, 6.824], [7.787, 0.86, 5.832], [4.462, 1.424, 8.16], [4.217, 3.209, 3.202], [1.368, 1.543, 4.138], [5.01, 10.104, 5.092], [5.775, 7.892, 6.066], [1.44, 7.88, 2.459], [5.29, 9.082, 2.98], [10.141, 8.411, 1.597], [3.359, 6.441, 4.466], [4.806, 7.856, 1.834], [2.676, 2.716, 7.426], [6.628, 1.846, 4.655], [3.752, 3.462, 0.368], [7.126, 6.836, 6.121], [3.135, 6.969, 9.392], [8.617, 6.975, 7.675], [2.785, 0.254, 6.975], [5.433, 0.504, 7.017], [0.403, 6.471, 7.104], [8.241, 2.604, 6.367], [3.697, 4.196, 8.377], [7.113, 9.834, 2.076]]}}, "run_times": ["melt and quenches on learned NEPs in LAMMPS, and an anneal on PET-MAD-S 1.6, 6 runs (138 to 139 atoms): 6,391 to 13,255 s each on 4 vCPUs (AMD EPYC).", "r²SCAN+rVV10 relaxation in VASP, 6 runs (138 to 139 atoms): 480 to 1,241 s each on 16 vCPUs (AMD EPYC, Intel Xeon).", "a step, with no result, 4 runs: 82 to 4,862 s each on 16 vCPUs (AMD EPYC).", "r²SCAN+rVV10 elastic constants in VASP, 6 runs (138 to 139 atoms): 780 to 1,807 s each on 16 vCPUs (AMD EPYC).", "HSE06 levels in VASP, 4 runs (138 to 139 atoms): 71 to 538 s each on 16 vCPUs (AMD EPYC, Intel Xeon).", "r²SCAN optical spectrum in VASP, 4 runs (138 to 139 atoms): 396 to 548 s each on 16 vCPUs (AMD EPYC)."]}